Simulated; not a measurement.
{"formula": "BaZrSi3O9", "space_group": "P-6c2", "property": "phonon spectrum", "method": {"name": "harmonic phonons by finite displacements in r²SCAN", "program": "The DFT code for the forces and phonopy 4.13 for the interpolation, with our own scripts for the force constants and sums", "known_error": "In our tests of r²SCAN on insulators without moments, the highest optical frequency at Γ, without any longitudinal shift, was typically 1.3% from the measured one (91 crystals) and the entropy at 298 K 1.2% (62), with nine in ten within about 6 and 4%, but one soft polar mode was 30% too low."}, "notes": ["The force constants are from frozen waves at 4 distinct wavevectors, on a superlattice that is at least 13 Å across.", "The LO–TO splitting is from Born charges and ε∞ found by perturbation theory with r²SCAN.", "The sums over the modes are given whether or not the crystal survives to each temperature, and leave out anharmonicity and thermal expansion.", "An instability between the calculated wavevectors could be missed, as could a weak one to a uniform strain.", "The Debye temperature is that of a Debye spectrum with the same mean frequency, and can lie far from the usual one, which rests on the sound waves.", "The dispersion's lines are in the reciprocal axes of the conventional cell, and run from Γ up to the wave that doubles the primitive cell. A point with * is interpolated, which is least sure for the lowest branches, and can make a real mode imaginary. At ζ = 0 the longitudinal modes have their shift for that direction.", "The remaining notes are on the crystal's structure and ground state.", "The gap in r²SCAN is typically 20 to 30% too narrow, by our tests."], "structure": {"cell": {"a": 6.785, "c": 10.059}, "sites": [["Ba", "2a", 0, 0, 0], ["Zr", "2c", "1/3", "2/3", 0], ["Si", "6k", 0.4436, 0.054, 0.25], ["O", "6k", 0.4213, 0.2842, 0.25], ["O", "12l", 0.0857, 0.4061, 0.117]], "relaxed_in": "r²SCAN", "starting_structure": "a calculated one from the Materials Project"}, "values": {"has_imaginary_modes": false, "highest_frequency_cm-1": 1120, "optical_frequencies_at_gamma_cm-1": [63, 64, 74, 74, 110, 110, 129, 129, 136, 136, 153, 155, 155, 173, 174, 178, 178, 195, 195, 215, 215, 234, 234, 245, 255, 259, 276, 287, 287, 311, 314, 314, 335, 347, 359, 359, 369, 369, 376, 376, 384, 384, 420, 441, 441, 456, 456, 480, 501, 501, 511, 511, 522, 544, 568, 571, 584, 634, 637, 750, 750, 751, 751, 923, 923, 932, 934, 934, 950, 950, 957, 957, 976, 978, 1006, 1029, 1029, 1031, 1031, 1042, 1120], "frequencies_at_zone_boundary_cm-1": {"M": [33, 58, 62, 68, 73, 80, 89, 92, 107, 115, 131, 137, 139, 149, 156, 167, 175, 178, 186, 188, 194, 207, 212, 219, 226, 227, 242, 245, 248, 249, 266, 269, 289, 304, 321, 354, 361, 364, 366, 366, 371, 377, 388, 388, 401, 444, 456, 465, 474, 480, 492, 505, 506, 510, 515, 538, 539, 558, 560, 566, 633, 634, 739, 747, 754, 774, 908, 920, 930, 932, 949, 953, 960, 968, 977, 977, 993, 1010, 1018, 1038, 1038, 1046, 1087, 1094], "L": [53, 53, 62, 62, 85, 85, 107, 107, 120, 120, 130, 130, 142, 142, 160, 160, 173, 173, 182, 182, 189, 189, 212, 212, 223, 223, 245, 245, 259, 259, 277, 277, 298, 298, 334, 334, 361, 361, 364, 364, 369, 369, 392, 392, 423, 423, 463, 463, 469, 469, 490, 490, 515, 515, 531, 531, 555, 555, 560, 560, 634, 634, 743, 743, 761, 761, 915, 915, 925, 925, 955, 955, 960, 960, 977, 977, 1010, 1010, 1031, 1031, 1040, 1040, 1089, 1089], "A": [58, 58, 58, 58, 66, 66, 110, 110, 110, 110, 121, 121, 145, 145, 145, 145, 166, 166, 197, 197, 197, 197, 219, 219, 219, 219, 232, 232, 299, 299, 299, 299, 309, 309, 328, 328, 366, 366, 366, 366, 379, 379, 379, 379, 395, 395, 448, 448, 448, 448, 499, 499, 507, 507, 507, 507, 567, 567, 571, 571, 636, 636, 750, 750, 750, 750, 927, 927, 927, 927, 955, 955, 955, 955, 977, 977, 1022, 1022, 1030, 1030, 1030, 1030, 1111, 1111]}, "dispersion_cm-1": {"(ζ, 0, 0)": {"ζ = 0": [0, 0, 0, 63, 64, 74, 74, 110, 129, 129, 129, 136, 136, 153, 155, 158, 173, 174, 178, 178, 195, 195, 215, 215, 234, 244, 245, 255, 259, 276, 287, 287, 311, 314, 320, 335, 347, 359, 359, 369, 376, 376, 384, 384, 394, 420, 441, 456, 456, 479, 494, 501, 501, 511, 511, 522, 544, 568, 571, 584, 634, 637, 750, 750, 751, 785, 923, 932, 934, 934, 950, 950, 957, 957, 961, 976, 978, 1006, 1029, 1029, 1031, 1042, 1100, 1120], "ζ = 1/4*": [41, 46, 58, 69, 69, 71, 84, 109, 121, 122, 123, 131, 138, 144, 157, 160, 161, 166, 183, 186, 200, 204, 217, 219, 226, 230, 242, 255, 258, 259, 277, 279, 293, 308, 318, 350, 358, 361, 367, 368, 374, 374, 386, 393, 402, 415, 453, 460, 461, 488, 496, 503, 505, 509, 513, 525, 542, 563, 566, 577, 633, 634, 746, 749, 752, 779, 919, 922, 931, 933, 949, 952, 959, 962, 973, 977, 979, 1008, 1029, 1034, 1039, 1041, 1097, 1103], "ζ = 1/2": [33, 58, 62, 68, 73, 80, 89, 92, 107, 115, 131, 137, 139, 149, 156, 167, 175, 178, 186, 188, 194, 207, 212, 219, 226, 227, 242, 245, 248, 249, 266, 269, 289, 304, 321, 354, 361, 364, 366, 366, 371, 377, 388, 388, 401, 444, 456, 465, 474, 480, 492, 505, 506, 510, 515, 538, 539, 558, 560, 566, 633, 634, 739, 747, 754, 774, 908, 920, 930, 932, 949, 953, 960, 968, 977, 977, 993, 1010, 1018, 1038, 1038, 1046, 1087, 1094]}, "(ζ, ζ, 0)": {"ζ = 0": [0, 0, 0, 63, 64, 74, 74, 110, 129, 129, 129, 136, 136, 153, 155, 158, 173, 174, 178, 178, 195, 195, 215, 215, 234, 244, 245, 255, 259, 276, 287, 287, 311, 314, 320, 335, 347, 359, 359, 369, 376, 376, 384, 384, 394, 420, 441, 456, 456, 479, 494, 501, 501, 511, 511, 522, 544, 568, 571, 584, 634, 637, 750, 750, 751, 785, 923, 932, 934, 934, 950, 950, 957, 957, 961, 976, 978, 1006, 1029, 1029, 1031, 1042, 1100, 1120], "ζ = 1/3*": [31, 56, 57, 69, 84, 86, 89, 98, 105, 116, 127, 132, 135, 153, 155, 168, 170, 177, 185, 191, 197, 213, 215, 222, 223, 225, 227, 238, 253, 266, 266, 267, 279, 305, 311, 350, 360, 363, 366, 368, 376, 385, 387, 392, 412, 455, 458, 460, 468, 469, 498, 500, 500, 512, 532, 534, 534, 557, 559, 563, 632, 639, 738, 751, 754, 769, 905, 916, 930, 932, 948, 954, 960, 968, 975, 978, 1002, 1006, 1016, 1037, 1044, 1060, 1080, 1083], "ζ = 1/2": [33, 58, 62, 68, 73, 80, 89, 92, 107, 115, 131, 137, 139, 149, 156, 167, 175, 178, 186, 188, 194, 207, 212, 219, 226, 227, 242, 245, 248, 249, 266, 269, 289, 304, 321, 354, 361, 364, 366, 366, 371, 377, 388, 388, 401, 444, 456, 465, 474, 480, 492, 505, 506, 510, 515, 538, 539, 558, 560, 566, 633, 634, 739, 747, 754, 774, 908, 920, 930, 932, 949, 953, 960, 968, 977, 977, 993, 1010, 1018, 1038, 1038, 1046, 1087, 1094]}, "(0, 0, ζ)": {"ζ = 0": [0, 0, 0, 63, 73, 74, 74, 110, 110, 129, 129, 136, 136, 153, 155, 155, 173, 174, 178, 178, 195, 195, 215, 215, 234, 234, 245, 255, 276, 287, 287, 311, 314, 314, 314, 335, 359, 359, 369, 369, 376, 376, 380, 384, 384, 420, 441, 441, 456, 456, 479, 501, 501, 511, 511, 522, 544, 568, 571, 584, 634, 637, 750, 750, 751, 751, 923, 923, 934, 934, 950, 950, 957, 957, 976, 978, 1006, 1029, 1029, 1031, 1031, 1042, 1096, 1120], "ζ = 1/4*": [31, 31, 53, 65, 72, 72, 80, 108, 108, 124, 124, 139, 139, 147, 147, 157, 158, 174, 191, 191, 197, 197, 211, 211, 230, 230, 232, 246, 290, 290, 293, 309, 309, 315, 316, 334, 362, 362, 369, 369, 376, 376, 382, 382, 383, 412, 443, 443, 454, 454, 486, 503, 503, 510, 510, 513, 554, 569, 571, 580, 635, 637, 750, 750, 751, 751, 924, 924, 932, 932, 952, 952, 957, 957, 976, 978, 1010, 1029, 1029, 1031, 1031, 1035, 1102, 1118], "ζ = 1/2": [58, 58, 58, 58, 66, 66, 110, 110, 110, 110, 121, 121, 145, 145, 145, 145, 166, 166, 197, 197, 197, 197, 219, 219, 219, 219, 232, 232, 299, 299, 299, 299, 309, 309, 328, 328, 366, 366, 366, 366, 379, 379, 379, 379, 395, 395, 448, 448, 448, 448, 499, 499, 507, 507, 507, 507, 567, 567, 571, 571, 636, 636, 750, 750, 750, 750, 927, 927, 927, 927, 955, 955, 955, 955, 977, 977, 1022, 1022, 1030, 1030, 1030, 1030, 1111, 1111]}}, "density_of_states": {"bin_width_cm-1": 100, "percent_of_modes": [8, 17, 14, 13, 9, 10, 2, 5, 0, 12, 9, 0]}, "mean_frequency_cm-1": 471, "mean_frequency_by_element_cm-1": {"Ba": 82, "Zr": 233, "Si": 595, "O": 499}, "debye_temperature_of_the_mean_frequency_K": 903, "widest_gap_cm-1": 120, "branch_groups": [{"branches": 60, "range_cm-1": [0, 584], "kinetic_energy_percent": {"O": 64, "Si": 16}}, {"branches": 2, "range_cm-1": [631, 639], "kinetic_energy_percent": {"O": 52, "Si": 47}}, {"branches": 4, "range_cm-1": [738, 785], "kinetic_energy_percent": {"Si": 56, "O": 43}}, {"branches": 4, "range_cm-1": [905, 934], "kinetic_energy_percent": {"O": 67, "Si": 33}}, {"branches": 12, "range_cm-1": [948, 1060], "kinetic_energy_percent": {"O": 72, "Si": 28}}, {"branches": 2, "range_cm-1": [1080, 1120], "kinetic_energy_percent": {"O": 67, "Si": 33}}], "zero_point_energy_meV_per_atom": 87.6, "vibrational_free_energy_meV_per_atom": {"50 K": 87, "100 K": 86, "200 K": 77, "298 K": 62, "600 K": -15, "1000 K": -169}, "vibrational_entropy_J_per_K_mol_atoms": {"50 K": 1.5, "100 K": 4.8, "200 K": 11.5, "298 K": 17.4, "600 K": 30.9, "1000 K": 42.6}, "isochoric_heat_capacity_J_per_K_mol_atoms": {"50 K": 2.9, "100 K": 6.9, "200 K": 12.8, "298 K": 16.5, "600 K": 21.8, "1000 K": 23.6}, "isochoric_specific_heat_at_298_K_J_per_g_K": 0.507, "mean_on_site_force_constant_N_per_m": {"Ba": 73, "Zr": 392, "Si": 748, "O": 326}, "rms_displacement_along_one_axis_at_298_K_Å": {"Ba": 0.111, "Zr": 0.069, "Si": 0.069, "O": 0.096}, "rms_displacement_along_one_axis_at_0_K_Å": {"Ba": 0.042, "Zr": 0.034, "Si": 0.041, "O": 0.059}, "rms_displacement_by_axis_at_298_K_Å": {"Ba": {"c": 0.134, "perpendicular to c": 0.097}, "Zr": {"c": 0.064, "perpendicular to c": 0.072}, "Si": {"c": 0.072, "perpendicular to c": 0.067}, "O": {"c": 0.104, "perpendicular to c": 0.091}}}, "ground_state": {"method": "r²SCAN", "program": "dft", "energy_above_hull_meV_per_atom": 0, "magnetic_order": "none"}, "notes_on_the_results": {"notes": ["The optical frequencies at Γ are without the shift of the longitudinal modes, which takes none above the highest.", "The zone's boundary is listed only where a wave doubles the cell. The softest mode there has 82% of its kinetic energy on Ba and 14% on O, and moves the atoms mostly along c. Ba moves furthest."]}, "run_times": {"this_property": ["r²SCAN single point (28 atoms, 48 k-points): 32 s on 4 vCPUs (AMD EPYC).", "r²SCAN single point, 71 runs: from 8 s (28 atoms, 48 k-points) to 32 s (56 atoms, 24 k-points) on 16 vCPUs (AMD EPYC), summing to 24 min.", "r²SCAN DFPT permittivity and Born charges with their ground state (28 atoms, 48 k-points, further k-points of its own for the field's response): 62 s on 4 vCPUs (Intel Xeon 6975P-C).", "phonopy, phonon spectrum and thermal properties from given force constants (28 atoms): 6 s on 4 vCPUs (AMD EPYC).", "phonopy, phonon density of states from given force constants (28 atoms): 4 s on 4 vCPUs (AMD EPYC).", "phonopy, phonon dispersion from given force constants (28 atoms): 3 s on 4 vCPUs (AMD EPYC).", "Together these used 6.5 vCPU-hours."]}}